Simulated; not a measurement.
{"formula": "SrMnO3", "space_group": "C222_1", "property": "Raman spectrum", "method": {"name": "harmonic modes at Γ, from force constants by displacements in r²SCAN+U, and Born charges and Raman tensors by perturbation theory in PBEsol, with Placzek's formula for a powder's areas at 532 nm and 300 K, off resonance", "program": "The DFT code, with our own scripts for the modes, their symmetries and their areas", "known_error": "In our tests on 11 magnets with a gap, ten of them with a U, half of 62 measured Raman lines were met within 1.2%, and nine in ten within 3.8%."}, "notes": ["Strongest means of largest area. Widths aren't calculated, and a narrow line may stand taller.", "At third order the DFT code takes a magnet only in a GGA without a U, whose gap is usually far too narrow, and the response may then be several times too large. So the lines' areas, the permittivity and any longitudinal frequency are unsettled, and nothing that rests on them counts as a value.", "A mode whose frequency is imaginary or zero has no Raman strength.", "Only a few kinds of bond are examined in naming a mode's motion, so it may also stretch others.", "Polar modes are given at their transverse frequencies, with only the Raman area that is scattered within about 15 cm⁻¹ of those. Their longitudinal and oblique waves scatter at other frequencies, and are left out of the lines, the total and the shares.", "Scattering by magnons is left out.", "A negative frequency is an imaginary one.", "The remaining notes are on the crystal's structure and ground state.", "In our tests on oxides, the gap in r²SCAN with a U missed measured ones by 0.5 eV on average, and was about as often too wide as too narrow.", "r²SCAN+U can choose the wrong magnetic order, or give one to a crystal that really has none."], "caution": "Some of these results are doubtful; see the notes after them.", "structure": {"cell": {"a": 5.452, "b": 9.434, "c": 9.085}, "sites": [["Sr", "4a", 0.0167, 0, 0], ["Sr", "4b", 0, 0.3359, 0.25], ["Mn", "8c", 0.0156, 0.3329, 0.887], ["O", "4a", 0.5344, 0, 0], ["O", "4b", 0, 0.8193, 0.25], ["O", "8c", 0.2153, 0.2498, 0.4867], ["O", "8c", 0.227, 0.4086, 0.7382]], "relaxed_in": "r²SCAN+U (U = 1.7 eV on Mn)", "starting_structure": "a calculated one from the Materials Project"}, "values": {"lines_allowed_by_symmetry": 57, "strongest_line_cm-1": null, "strongest_line_percent_of_area": null, "strongest_line_efficiency_1e-9_per_cm_per_sr": null, "total_efficiency_1e-9_per_cm_per_sr": null, "lines": [{"frequency_cm-1": -1, "symmetry": "B1", "area_percent_of_strongest": null, "kinetic_energy_and_motion": "O 60%, Sr 22%, Mn 19%"}, {"frequency_cm-1": 63, "symmetry": "A", "area_percent_of_strongest": null, "kinetic_energy_and_motion": "O 48%, Sr 32%, Mn 20%"}, {"frequency_cm-1": 68, "symmetry": "B1", "area_percent_of_strongest": null, "kinetic_energy_and_motion": "Sr 77%"}, {"frequency_cm-1": 73, "symmetry": "B3", "area_percent_of_strongest": null, "kinetic_energy_and_motion": "O 100%"}, {"frequency_cm-1": 80, "symmetry": "B2", "area_percent_of_strongest": null, "kinetic_energy_and_motion": "Sr 99%"}, {"frequency_cm-1": 108, "symmetry": "B3", "area_percent_of_strongest": null, "kinetic_energy_and_motion": "Sr 83%"}, {"frequency_cm-1": 112, "symmetry": "B1", "area_percent_of_strongest": null, "kinetic_energy_and_motion": "Sr 92%"}, {"frequency_cm-1": 122, "symmetry": "A", "area_percent_of_strongest": null, "kinetic_energy_and_motion": "Sr 94%"}, {"frequency_cm-1": 140, "symmetry": "B1", "area_percent_of_strongest": null, "kinetic_energy_and_motion": "Sr 81%, O 18%"}, {"frequency_cm-1": 143, "symmetry": "B2", "area_percent_of_strongest": null, "kinetic_energy_and_motion": "Sr 99%"}, {"frequency_cm-1": 149, "symmetry": "B3", "area_percent_of_strongest": null, "kinetic_energy_and_motion": "Sr 93%"}, {"frequency_cm-1": 152, "symmetry": "A", "area_percent_of_strongest": null, "kinetic_energy_and_motion": "Sr 66%, O 28%"}, {"frequency_cm-1": 157, "symmetry": "B2", "area_percent_of_strongest": null, "kinetic_energy_and_motion": "Sr 54%, O 26%, Mn 20%"}, {"frequency_cm-1": 162, "symmetry": "B3", "area_percent_of_strongest": null, "kinetic_energy_and_motion": "Sr 56%, O 24%, Mn 20%"}, {"frequency_cm-1": 174, "symmetry": "B1", "area_percent_of_strongest": null, "kinetic_energy_and_motion": "Sr 75%"}, {"frequency_cm-1": 186, "symmetry": "A", "area_percent_of_strongest": null, "kinetic_energy_and_motion": "O 98%"}, {"frequency_cm-1": 192, "symmetry": "B2", "area_percent_of_strongest": null, "kinetic_energy_and_motion": "O 98%"}, {"frequency_cm-1": 226, "symmetry": "B3", "area_percent_of_strongest": null, "kinetic_energy_and_motion": "O 82%, Sr 18%"}, {"frequency_cm-1": 238, "symmetry": "B1", "area_percent_of_strongest": null, "kinetic_energy_and_motion": "O 99%"}, {"frequency_cm-1": 245, "symmetry": "B1", "area_percent_of_strongest": null, "kinetic_energy_and_motion": "O 54%, Mn 39%"}, {"frequency_cm-1": 245, "symmetry": "A", "area_percent_of_strongest": null, "kinetic_energy_and_motion": "O 55%, Mn 39%"}, {"frequency_cm-1": 286, "symmetry": "B3", "area_percent_of_strongest": null, "kinetic_energy_and_motion": "Mn 69%, O 30%"}, {"frequency_cm-1": 286, "symmetry": "B3", "area_percent_of_strongest": null, "kinetic_energy_and_motion": "O 100%"}, {"frequency_cm-1": 288, "symmetry": "B1", "area_percent_of_strongest": null, "kinetic_energy_and_motion": "Mn 71%, O 28%"}, {"frequency_cm-1": 293, "symmetry": "A", "area_percent_of_strongest": null, "kinetic_energy_and_motion": "Mn 70%, O 30%"}, {"frequency_cm-1": 334, "symmetry": "B2", "area_percent_of_strongest": null, "kinetic_energy_and_motion": "Mn 58%, O 42%"}, {"frequency_cm-1": 338, "symmetry": "B1", "area_percent_of_strongest": null, "kinetic_energy_and_motion": "O 89%"}, {"frequency_cm-1": 350, "symmetry": "B2", "area_percent_of_strongest": null, "kinetic_energy_and_motion": "O 95%"}, {"frequency_cm-1": 352, "symmetry": "B3", "area_percent_of_strongest": null, "kinetic_energy_and_motion": "Mn 90%"}, {"frequency_cm-1": 354, "symmetry": "B2", "area_percent_of_strongest": null, "kinetic_energy_and_motion": "Mn 87%"}, {"frequency_cm-1": 355, "symmetry": "A", "area_percent_of_strongest": null, "kinetic_energy_and_motion": "O 97%"}, {"frequency_cm-1": 357, "symmetry": "B1", "area_percent_of_strongest": null, "kinetic_energy_and_motion": "O 64%, Mn 36%; stretches Mn–O"}, {"frequency_cm-1": 360, "symmetry": "B3", "area_percent_of_strongest": null, "kinetic_energy_and_motion": "O 94%"}, {"frequency_cm-1": 440, "symmetry": "B2", "area_percent_of_strongest": null, "kinetic_energy_and_motion": "O 80%, Mn 20%"}, {"frequency_cm-1": 441, "symmetry": "B2", "area_percent_of_strongest": null, "kinetic_energy_and_motion": "O 82%, Mn 18%"}, {"frequency_cm-1": 442, "symmetry": "B3", "area_percent_of_strongest": null, "kinetic_energy_and_motion": "O 85%, Mn 15%; stretches Mn–O"}, {"frequency_cm-1": 445, "symmetry": "B3", "area_percent_of_strongest": null, "kinetic_energy_and_motion": "O 86%"}, {"frequency_cm-1": 447, "symmetry": "B1", "area_percent_of_strongest": null, "kinetic_energy_and_motion": "O 87%"}, {"frequency_cm-1": 448, "symmetry": "A", "area_percent_of_strongest": null, "kinetic_energy_and_motion": "O 75%, Mn 24%"}, {"frequency_cm-1": 450, "symmetry": "B1", "area_percent_of_strongest": null, "kinetic_energy_and_motion": "O 88%"}, {"frequency_cm-1": 452, "symmetry": "A", "area_percent_of_strongest": null, "kinetic_energy_and_motion": "O 63%, Mn 37%"}, {"frequency_cm-1": 455, "symmetry": "B2", "area_percent_of_strongest": null, "kinetic_energy_and_motion": "O 82%, Mn 18%"}, {"frequency_cm-1": 462, "symmetry": "A", "area_percent_of_strongest": null, "kinetic_energy_and_motion": "Mn 57%, O 43%"}, {"frequency_cm-1": 464, "symmetry": "B1", "area_percent_of_strongest": null, "kinetic_energy_and_motion": "O 91%; stretches Mn–O"}, {"frequency_cm-1": 545, "symmetry": "B2", "area_percent_of_strongest": null, "kinetic_energy_and_motion": "O 79%, Mn 21%; stretches Mn–O"}, {"frequency_cm-1": 549, "symmetry": "B3", "area_percent_of_strongest": null, "kinetic_energy_and_motion": "O 79%, Mn 21%; stretches Mn–O"}, {"frequency_cm-1": 569, "symmetry": "A", "area_percent_of_strongest": null, "kinetic_energy_and_motion": "O 71%, Mn 29%; stretches Mn–O"}, {"frequency_cm-1": 572, "symmetry": "B1", "area_percent_of_strongest": null, "kinetic_energy_and_motion": "O 72%, Mn 28%; stretches Mn–O"}, {"frequency_cm-1": 602, "symmetry": "B1", "area_percent_of_strongest": null, "kinetic_energy_and_motion": "O 97%; stretches Mn–O"}, {"frequency_cm-1": 604, "symmetry": "A", "area_percent_of_strongest": null, "kinetic_energy_and_motion": "O 97%; stretches Mn–O"}, {"frequency_cm-1": 615, "symmetry": "B2", "area_percent_of_strongest": null, "kinetic_energy_and_motion": "O 97%; stretches Mn–O"}, {"frequency_cm-1": 616, "symmetry": "B3", "area_percent_of_strongest": null, "kinetic_energy_and_motion": "O 94%; stretches Mn–O"}, {"frequency_cm-1": 626, "symmetry": "B3", "area_percent_of_strongest": null, "kinetic_energy_and_motion": "O 75%, Mn 24%; stretches Mn–O"}, {"frequency_cm-1": 654, "symmetry": "B2", "area_percent_of_strongest": null, "kinetic_energy_and_motion": "O 90%; stretches Mn–O"}, {"frequency_cm-1": 666, "symmetry": "A", "area_percent_of_strongest": null, "kinetic_energy_and_motion": "O 91%; stretches Mn–O"}, {"frequency_cm-1": 737, "symmetry": "B1", "area_percent_of_strongest": null, "kinetic_energy_and_motion": "O 100%; stretches Mn–O"}, {"frequency_cm-1": 816, "symmetry": "B2", "area_percent_of_strongest": null, "kinetic_energy_and_motion": "O 90%; stretches Mn–O"}], "optical_modes_by_where_symmetry_allows_them": {"Raman": "13A", "Raman and infrared": "16B1 + 14B2 + 14B3"}, "mean_electronic_permittivity_in_PBEsol": null}, "ground_state": {"method": "r²SCAN+U", "program": "dft", "energy_above_hull_meV_per_atom": 0, "magnetic_order": "antiferromagnetic"}, "notes_on_the_results": {"notes": ["By the unsettled areas, the line of largest area above 50 cm⁻¹, at 666 cm⁻¹ and of symmetry A, has an efficiency of 1831 × 10⁻⁹ per cm and steradian, and 45% of the area of all the transverse lines above 50 cm⁻¹. Together, they have 4034 × 10⁻⁹ per cm and steradian.", "In the vibration at 666 cm⁻¹, with the largest move of an atom taken as 0.1 Å, the first-order changes of length include −0.02 to +0.09 Å for Mn–O (1.87 to 1.91 Å long, and changing most at 1.89) and −0.06 to 0.00 Å for Sr–O (2.58 to 2.98 Å long, and changing most at 2.72).", "For the three strongest lines by the unsettled areas, the sites with at least 15% of the kinetic energy are: O4 (62%) and O2 (29%) in the A line at 666 cm⁻¹; Mn (57%) and O4 (35%) in the A line at 462 cm⁻¹; O4 (70%) and Mn (28%) in the B1 line at 572 cm⁻¹. An element's sites are numbered in the structure's order.", "With a least direct gap of only 1.79 eV in PBEsol, the Raman strengths are rough, and in our test a gap of 1.2 eV gave ZnO the wrong strongest line. They grow fast as a gap narrows, so any error in the gap shows in them, and a laser of 2.33 eV that is near the real gap, or above it, gives other strengths, by resonance.", "The lowest frequency is too near zero to tell whether the crystal would distort, since for such a vibration a real one under 60 cm⁻¹ can't be told from an imaginary one.", "Its harmonic spectrum, by frozen waves, leaves it unsettled whether any mode is imaginary. The lowest came out at 1i cm⁻¹ at Γ."]}, "run_times": {"this_property": ["r²SCAN+U finite-difference Γ-point phonons with their ground state (20 atoms, 75 k-points, spin-polarised): 31 min on 16 vCPUs (AMD EPYC).", "PBEsol single point, 2 runs (20 atoms, spin-polarised): 28 s (75 k-points) and 47 s (48 k-points) on 4 vCPUs (Intel Xeon).", "PBEsol single point (20 atoms, 180 k-points, spin-polarised): 31 s on 16 vCPUs (Intel Xeon).", "PBEsol DFPT Raman tensors and χ⁽²⁾ with their ground state (20 atoms, 75 k-points, 144-point k-mesh for the field's response in a reduced basis, spin-polarised): 38 min on 16 vCPUs (Intel Xeon).", "PBEsol DFPT permittivity and Born charges with their ground state (20 atoms, 75 k-points, further k-points of its own for the field's response, spin-polarised): 2.1 min on 16 vCPUs (Intel Xeon).", "PBEsol single point with band energies, 3 runs (20 atoms, 180 k-points, spin-polarised): from 30 s (bands at 68 k-points) to 1.8 min (bands at 88 k-points) on 16 vCPUs, summing to 3.3 min.", "Together these used 20 vCPU-hours."]}}